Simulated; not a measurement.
{"formula": "BaAlH4I", "space_group": "C2/m", "property": "Bader charges", "method": {"name": "r²SCAN, with Bader's analysis of the density", "program": "our DFT code", "known_error": "In our tests on over 100 crystals, our DFT code's and VASP's mean charges of an element differed by 0.01 e in the median, and by about 0.3 e at most, in perchlorates, where our DFT code's match a calculation with all the electrons."}, "notes": ["A Bader charge is not an oxidation state: in a salt it's usually smaller, and in an alloy it also counts how the atoms share the space.", "Our own script averages the atoms' charges, and gives any maximum of the density on a bond between two like atoms of a non-metal or metalloid to those atoms.", "The values leave out spin–orbit coupling.", "The remaining notes are on the crystal's structure and ground state.", "The gap in r²SCAN is typically 20 to 30% too narrow, by our tests."], "structure": {"cell": {"a": 12.991, "b": 6.585, "c": 6.629, "beta": 90.96}, "sites": [["Ba", "4i", 0.23, 0, 0.2768], ["Al", "4i", 0.0849, 0, 0.7239], ["H", "4i", 0.0371, 0, 0.3184], ["H", "4i", 0.1124, 0, 0.9606], ["H", "8j", 0.14, 0.1931, 0.6119], ["I", "4i", 0.3661, 0, 0.8143]], "relaxed_in": "r²SCAN", "starting_structure": "a calculated one from the Alexandria database"}, "values": {"mean_charges_e": {"Ba": 1.53, "Al": 2.3, "H": -0.77, "I": -0.74}, "mean_basin_volumes_Å3": {"Ba": 27.8, "Al": 6.0, "H": 13.5, "I": 52.6}}, "ground_state": {"method": "r²SCAN", "program": "our DFT code", "energy_above_hull_meV_per_atom": 28, "magnetic_order": "none"}, "run_times": {"this_property": ["Our DFT code, r²SCAN single point with Bader charges (14 atoms, 144 k-points): 30 s on 4 vCPUs (Intel Xeon)."]}}